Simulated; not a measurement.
{"step": "Al(C2H5)I2* → AlI2* + C2H5*", "face": "Al₃Ti(110)", "about": "Part of a network of reactions for the thermal atomic layer deposition of Al3Ti on itself. The slab was cut from the crystal at rev-vdW-DF2's lattice (a = 3.833, c = 8.610 Å), and is 8.1 Å thick, with its lowest 57% of atoms held and Al outermost. In rev-vdW-DF2 it had the lowest surface energy of 23 endings of 9 low-index faces that aren't polar, each in its smallest cell, at chemical potentials midway between those of the film's equilibria with its two neighbouring solids. In rev-vdW-DF2's tests of this slab with Cl, CO and an adatom, a finer k-mesh than the energies' moved an energy of adsorption by up to 0.03 eV (1.9%), a wider cell (where the site was the same) by 0.007 eV (0.5%), and more held layers by 0.07 eV (4.5%), where the percentages are of those energies' mean size.", "method": "Plane-wave PAW DFT in our DFT code. rev-vdW-DF2 made the structures and vibrations, from starts that learned potentials proposed, and r²SCAN+rVV10, optB88-vdW and RPBE are single points on those structures. optB88-vdW is close kin to rev-vdW-DF2, so their agreement shows little, and RPBE has no dispersion, so it binds large fragments too weakly. A star marks what is adsorbed. Each fragment is alone in its cell on a clean face, where a film that grows is crowded and rough. Energies are electronic, with no zero-point energy unless they say so. The slab is Al66Ti18, with its lowest 48 atoms held, in a cell of 1.40 nm² by 25 Å, with a dipole correction. Its k-mesh is 2×2 shifted for structures and 3×3 shifted for energies, which are extrapolated from a Gaussian smearing of 0.2 eV. Each energy had a search for lower electronic states. rev-vdW-DF2's also tested for a magnet, and the other methods have spin only where it found one. Wavenumbers are with the slab held still, so by the reduced mass the stretch of a bond to one of its atoms is too low, by up to about half where that atom is much the lighter. Reactants and products are each at their lowest found, and apart, from runs that aren't among those timed here. Free molecules and solids were relaxed in rev-vdW-DF2 too, in cells and meshes of their own, and each method has one cutoff for them and the slab. Atoms count as bonded within 1.22 times the sum of their covalent radii plus 0.1 Å, and hollows of different stacking aren't told apart.", "search": "The learned potential PET-MAD began 18 scans and 40 guesses with the bonds half made, and refined the lowest, which it also tried at 24 other places. Another learned potential climbed from 32 copies of the lowest tops. DFT tried 2 of the lowest paths, and a lower one may exist. Moves between sites and conformers are taken to be faster than the step. One calculator jumped between all these structures, which is the likely cause of any warning on its trajectory's energy.", "known_errors": ["Against 15 barriers of small molecules on Ru, Rh, Ir and NiAl, derived from measurements (three are those of functionals that match molecular beams, one of them RPBE), the mean absolute error was 0.41 eV (46% of the mean size) in rev-vdW-DF2, 0.50 (55%) in r²SCAN+rVV10, 0.35 (39%) in optB88-vdW and 0.16 (18%) in RPBE. On average rev-vdW-DF2 put the 7 from the gas 0.56 eV (77%) too low, the 5 splittings on the surface 0.29 eV (31%) too low and the 3 recombinations 0.28 eV (22%) too high. In rev-vdW-DF2, 29 differences between them of over 0.2 eV (0.87 on average) were 58% off, and 86% had the right sign. So rev-vdW-DF2 missed our pass mark (0.2 eV and 25%, with differences under 50% off and 85% right in sign). RPBE met it. Trends between faces are barely tested. No measured case had a halogen, a precursor or a large ligand, or was on Mo or a silicide.", "In all 26 whole reactions that were checked against tabulated enthalpies (of metal halides, carbonyls and RuO₄), all four methods put the way from the gaseous precursor to the film too far uphill, by a mean 1.6 to 1.9 eV a molecule (47% to 57% of the mean size). Their spread doesn't show this error, and how it's shared among the steps is unknown.", "A random 162 steps were searched again on PET-MAD alone, about three times as hard and from another seed. In rev-vdW-DF2 its top was over 0.1 eV lower (about 14% of a typical barrier) in 24, and that much higher in 11. Only 10 of the lower ones were converged saddles that lead to the products, and those were at most 0.5 eV lower.", "As a test of the program alone, VASP made r²SCAN+rVV10 single points on the same structures for 1099 steps of smaller fragments without spin. Its barriers differed from our DFT code's by a mean 0.004 eV (0.6% of their mean size), and by at most 0.03."], "outcome": "The top is a saddle that was converged on DFT's forces, with a negative curvature along its mode. DFT relaxations from its two sides gave the structures before and after it. Those could stop at 0.05 eV/Å, so either may be a shelf and no true minimum.", "top_above_the_reactants_eV": {"rev-vdW-DF2": 0.32, "r²SCAN+rVV10": 0.3, "optB88-vdW": 0.36, "RPBE": 0.39, "range": "0.09 eV, 26% of their mean size (0.06 eV without RPBE)"}, "top_above_the_free_molecule_eV": {"rev-vdW-DF2": -1.75, "r²SCAN+rVV10": -1.84, "optB88-vdW": -1.7, "RPBE": -0.57, "range": "1.27 eV, 87% of their mean size (0.14 eV without RPBE)", "signs": "agree"}, "reaction_energy_eV": {"rev-vdW-DF2": 0.21, "r²SCAN+rVV10": 0.25, "optB88-vdW": 0.21, "RPBE": 0.06, "range": "0.19 eV, 104% of their mean size (0.04 eV without RPBE)", "signs": "agree"}, "rates": {"about": "By transition-state theory, at kT/h over the highest in free energy of the top and the two sides, with no tunnelling, diffusion or count of equivalent paths. Where two fragments meet, a constant is per site, and is to be multiplied by both coverages. The adsorbate's atoms vibrate harmonically on a rigid slab, with imaginary modes and those under 50 cm⁻¹ raised to that, which understates the entropy of what is loosely bound.", "°C": [200, 300, 400], "forward": {"rev-vdW-DF2_zero_point_change_to_the_top_eV": -0.03, "rev-vdW-DF2_prefactor_over_the_top_at_300_°C_per_s": "1.5e+12", "log10_rate_constant_per_s": {"rev-vdW-DF2": [9.0, 9.6, 10.0], "r²SCAN+rVV10": [9.2, 9.8, 10.1], "optB88-vdW": [8.6, 9.2, 9.7], "RPBE": [8.3, 9.0, 9.5], "range": [0.9, 0.8, 0.6], "range_without_RPBE": [0.6, 0.6, 0.4]}}, "backward": {"rev-vdW-DF2_zero_point_change_to_the_top_eV": -0.02, "rev-vdW-DF2_prefactor_over_the_top_at_300_°C_per_s": "7.2e+11", "log10_rate_constant_per_s": {"rev-vdW-DF2": [10.8, 11.0, 11.1], "r²SCAN+rVV10": [11.4, 11.5, 11.6], "optB88-vdW": [10.5, 10.7, 10.9], "RPBE": [8.5, 9.1, 9.5], "range": [2.9, 2.4, 2.1], "range_without_RPBE": [0.9, 0.8, 0.7]}}, "from_the_gas": {"about": "Of an ideal gas that is trapped at every collision, and then either leaves or takes this step, on 15 sites a nm².", "collisions_per_site_and_s_at_10_Pa": [4600.0, 4200.0, 3800.0], "log10_chance_per_collision": {"rev-vdW-DF2": [0.0, 0.0, 0.0], "r²SCAN+rVV10": [0.0, 0.0, 0.0], "optB88-vdW": [0.0, 0.0, 0.0], "RPBE": [-0.4, -1.1, -1.7], "range": [0.4, 1.1, 1.7], "range_without_RPBE": [0.0, 0.0, 0.0]}}}, "in_rev-vdW-DF2": {"apart": {"Al(C2H5)I2*": "Al to 4 Al and 1 Ti; I to 1 Al (×2)", "AlI2*": "Al to 4 Al and 1 Ti; I to 1 Al (×2)", "C2H5*": "C to 1 Al"}, "along_the_path": {"before": {"eV_against_the_top_on_the_structures_mesh": -0.31, "parting_Al1–C2_Å": 2.0, "bonded": "Al to 4 Al and 1 Ti; I to 1 Al (×2)"}, "top": {"eV_against_the_top_on_the_structures_mesh": 0.0, "parting_Al1–C2_Å": 2.14, "bonded": "Al to 3 Al and 1 Ti; C to 1 Al; I to 1 Al (×2)"}, "after": {"eV_against_the_top_on_the_structures_mesh": -0.11, "parting_Al1–C2_Å": 3.26, "bonded": "Al to 4 Al and 1 Ti; C to 1 Al; I to 1 Al (×2)"}}, "at_the_top": {"bonds_to_the_slab_Å": {"Al1–Al(s)": [2.63, 2.89, 2.95], "Al1–Ti(s)": [2.7], "C2–Al(s)": [2.43], "I9–Al(s)": [2.89], "I10–Al(s)": [2.92]}, "own_bonds_Å": {"Al1–C2": 2.14, "C2–C5": 1.53, "Al1–I9": 2.75, "Al1–I10": 2.8}, "bader_charge_e": -1.13, "bader_charges_e": {"Al1": 1.06, "C2": -0.79, "C5": 0.03, "I9": -0.7, "I10": -0.69}, "work_function_eV": {"clean": 4.3, "with_it": 4.4}, "d_band_centre_of_the_bonded_atoms_when_clean_eV": 1.23, "largest_move_of_a_slab_atom_Å": 0.12, "wavenumbers_cm-1": "34i 25 37 50 64 75 85 99 143 163 193 204 271 282 399 428 870 947 991 1155 1176 1354 1362 1407 1436 2865 2867 2905 2956 2997", "structure_Å": "Al1 0.00 0.00 1.40; C2 1.29 1.35 2.45; H3 0.61 1.15 3.31; H4 1.20 2.46 2.40; C5 2.71 0.95 2.86; H6 2.90 1.14 3.93; H7 3.48 1.52 2.31; H8 2.92 -0.12 2.67; I9 0.58 -2.23 2.90; I10 -2.22 1.04 2.74; Ti(s) -0.25 -0.21 -1.28; Al(s) 1.16 1.97 0.10; Al(s) 1.13 -2.38 0.07; Al(s) -1.64 1.94 0.03"}}, "notes": ["No barrier was sought between the gas and its adsorbed state."], "run_times": ["a search for a fragment's poses with the learned potential PET-MAD (94 atoms): 898 s on 16 vCPUs (Intel Xeon).", "a search for a step's saddles with the learned potential PET-MAD (94 atoms): 1,018 s on 16 vCPUs (AMD EPYC).", "rev-vdW-DF2 search for a saddle and its ends in our DFT code, with the learned potential PET-MAD choosing the steps, 2 runs (94 atoms): 313 to 977 s each on 16 vCPUs (AMD EPYC, Intel Xeon).", "rev-vdW-DF2 relaxation of a slab in our DFT code (84 atoms): 22 s on 16 vCPUs (AMD EPYC).", "rev-vdW-DF2 single point on a slab in our DFT code, with a search for lower electronic states, 3 runs (84 to 94 atoms): 16 to 306 s each on 16 vCPUs (AMD EPYC).", "r²SCAN+rVV10 single point on a slab in our DFT code, with a search for lower electronic states, 2 runs (84 to 94 atoms): 87 to 453 s each on 16 vCPUs (AMD EPYC, Intel Xeon).", "optB88-vdW single point on a slab in our DFT code, with a search for lower electronic states, 2 runs (84 to 94 atoms): 23 to 51 s each on 16 vCPUs (AMD EPYC).", "RPBE single point on a slab in our DFT code, with a search for lower electronic states, 2 runs (84 to 94 atoms): 21 to 46 s each on 16 vCPUs (AMD EPYC, Intel Xeon).", "searches for saddles and their ends with a learned potential, and not DFT (94 atoms): 54 s on one shared H100.", "rev-vdW-DF2 force constants of an adsorbate by finite differences in our DFT code, 2 runs (94 atoms): 475 to 699 s each on 16 vCPUs (AMD EPYC)."]}